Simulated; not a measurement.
{"formula": "HgIn2Te4", "space_group": "I-42m", "property": "relaxed structure and ground state", "method": {"name": "RPBE", "program": "dft", "in_general": "The crystal is relaxed with density functional theory in a plane-wave PAW code, using RPBE, a GGA functional, with spin. DFT starts from a learned potential's guess (PET-MAD or PET-OMat) where that lies near the starting structure, and from the starting structure too where the guess goes far. A few collinear magnetic orders are tried wherever a moment survives, and the relaxation keeps the starting symmetry unless such an order lowers it. All this is at 0 K, for perfectly ordered crystals, without zero-point energy, spin–orbit coupling, a Hubbard U or long-range dispersion forces.", "caveats": ["Spin–orbit coupling, which is left out, may narrow or close this gap. In our tests on 257 tellurides, pooled over methods from PBE and r²SCAN to hybrids and G₀W₀, it took 0.2 eV off the gap in the median, and up to 0.6.", "Two orderings of Hg and In have been reported. This is the one in I-42m, and the one in I-4 is calculated apart."]}, "values": {"volume_Å3_per_atom": 39.5, "density_g_per_cm3": 5.65, "formation_energy_eV_per_atom": -0.288, "band_gap_eV": 0.5, "least_direct_gap_eV": 0.5, "magnetic_order": "none"}, "structure": {"cell": {"a": 6.438, "c": 13.34}, "sites": [["Hg", "2a", 0, 0, 0], ["In", "4d", 0, 0.5, 0.25], ["Te", "8i", 0.2721, 0.2721, 0.1181]], "relaxed_in": "RPBE", "starting_structure": "a guess, made by ordering Hg and In as in a defect stannite, in the cell of an entry of the Crystallography Open Database", "before_relaxation": {"space_group": "I-42m", "cell": {"a": 6.186, "c": 12.37}, "sites": [["Hg", "2a", 0, 0, 0], ["In", "4d", 0, 0.5, 0.25], ["Te", "8i", 0.273, 0.273, 0.113]]}}, "notes_on_the_results": {"notes": ["Relaxed HgIn₂Te₄: space group I-42m, 7 atoms in the primitive cell, 39.50 Å³ per atom, 5.65 g/cm³", "Neighbours: Hg has 4 Te at 2.94 Å [HgTe₄ tetrahedron, angles 107 to 115°]. In has 4 Te at 2.88 Å [InTe₄ tetrahedron, angles 105 to 112°]. Te has 2 In at 2.88 Å and 1 Hg at 2.94 Å.", "Formation energy: −0.288 eV per atom, from fcc Hg (space group Fm-3m, not its usual form), tetragonal In (space group I4/mmm) and trigonal Te (space group P3_121).", "Magnetism: no moments survive from a start with parallel spins.", "Band gap (RPBE): 0.50 eV, direct, at Γ. Spin–orbit coupling, which is left out, may narrow or close this gap. In our tests on 257 tellurides, pooled over methods from PBE and r²SCAN to hybrids and G₀W₀, it took 0.2 eV off the gap in the median, and up to 0.6."]}, "run_times": {"this_calculation": ["The learned potential PET-MAD, first guess at the structure, which DFT may not use (7 atoms): 16 s on 4 vCPUs (AMD EPYC).", "RPBE single point, 2 runs (7 atoms): 6 s (128 k-points) and 15 s (36 k-points, spin-polarised) on 4 vCPUs (AMD EPYC).", "RPBE relaxation, 2 runs (7 atoms): 29 s (147 k-points, 2 steps) and 71 s (75 k-points, 9 steps) on 4 vCPUs (Intel Xeon).", "RPBE single point with band energies, 2 runs (7 atoms, 75 k-points): 5 s (bands at 3 k-points) and 51 s (bands at 61 k-points) on 4 vCPUs.", "Together these used 13 vCPU-minutes."]}}